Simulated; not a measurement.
{"material": "Sb(0001) on Si₂N₂O(010) (sinoite structure)", "family": "metal films on covalent crystals", "design": {"metal": "Sb(0001)", "substrate": "Si2N2O(010)"}, "interface": "Sb(0001) on Si₂N₂O(010) (sinoite structure)", "metal_structure": "α-arsenic", "model": "A clean film on a clean face, at 0 K. It is strained to a common cell with at least six of its atoms to a layer, and never to a smaller one or a multiple of that, even where the two lattices match, so it usually meets the face at many different sites. The work of adhesion is the work to part them, or twice the metal's surface energy if that is less. The contact angle follows from it by the Young–Dupré equation.", "method": "r²SCAN+rVV10 with PAW at 450 eV, in the DFT code. The learned potential PET-MAD searched for the face's reconstruction and the film's placing, and DFT relaxed the lowest that it found, with the ceramic's lower half held and the film's outer layers rigid. There is no dipole correction. Each material's crystal and surface energy, and an insulator's band edges, were calculated once beforehand, and aren't among this design's timed runs.", "check_against_measurements": {"summary": "This method failed its check. The work of adhesion was compared with published wetting, mostly read at second hand. Nearly all is of liquid drops, whose works were divided by 0.78, the median ratio of the liquids' measured tensions to the calculated surface energies. On 27 pairs, changes were 0.65 J/m² off, where 0.45 was allowed and predicting none gives 0.61, and the values were 0.7 J/m² too high on average, perhaps because the measured faces were oxidised. Changes of metal on one crystal were 0.44 off, against 0.70, and changes of crystal 0.92, against 0.36. The angle was not scored, and the height and the barrier are unchecked. Only six of the listed crystals were compared, and no film of Sb, Bi or a compound.", "properties": {}}, "work_of_adhesion_J_per_m2": 0.45, "work_to_part_J_per_m2": 0.45, "work_to_part_before_sides_relax_J_per_m2": 0.94, "work_to_part_by_PET_MAD_J_per_m2": 0.21, "given_back_as_sides_relax_J_per_m2": {"film": 0.11, "ceramic": 0.37}, "contact_angle_degrees": 60, "metal_surface_energy_J_per_m2": 0.3, "ceramic_surface_energy_mean_of_both_faces_J_per_m2": 2.42, "first_layer_above_highest_ceramic_atom_angstrom": 2.09, "first_layer_to_nearest_ceramic_atom": {"Sb–N": {"least_angstrom": 2.31, "mean_angstrom": 3.0, "film_atoms": 8, "film_atoms_near_the_least": 2, "near_means_within_angstrom": 0.35}, "Sb–Si": {"least_angstrom": 2.69, "mean_angstrom": 3.09, "film_atoms": 8, "film_atoms_near_the_least": 5, "near_means_within_angstrom": 0.35}, "Sb–O": {"least_angstrom": 3.19, "mean_angstrom": 3.35, "film_atoms": 8, "film_atoms_near_the_least": 7, "near_means_within_angstrom": 0.35}}, "in_the_top_angstrom_of_a_cell_of_the_bare_face": "2 N, 2 O and 2 Si", "area_angstrom2": 128.9, "film_principal_strains": [0.0244, -0.0305], "angle_as_laid_between_film_shortest_in_plane_bond_and_face_shortest_repeat_degrees": 31.4, "k_mesh": [3, 2, 1], "electron_barrier_with_HSE06_edges_eV": 4.14, "ceramic_HSE06_gap_on_its_mesh_eV": 6.68, "barrier_range_over_the_middle_atoms_eV": 0.55, "barrier_definition": "The bulk's HSE06 conduction edge, lined up on the electrostatic potential at the slab's middle atoms, less the slab's r²SCAN+rVV10 Fermi level. The range is the span of those atoms' line-ups. That span is between single sites of a thin, relaxed slab, and isn't the mean's error. In 173 test designs the innermost atoms alone moved the mean by at most about 0.25 eV.", "bulk_HSE06_and_r2SCAN_edges_seconds_on_16_CPUs": 11, "crystals": ["Si₂N₂O is indexed in Cmc21, with a = 8.867 Å, b = 5.481 Å, c = 4.845 Å, as DFT relaxed it. It started from the Crystallography Open Database's entry 2000185, which PET-MAD relaxed first.", "Sb is indexed in R-3m, with a = 4.328 Å, c = 11.344 Å, as DFT relaxed it. It started from the Crystallography Open Database's entry 9009655, which PET-MAD relaxed first."], "structure_relaxed_by_PET_MAD": {"cell_angstrom": [[-8.867, 0.0, 0.0], [0.0, -14.535, 0.0], [0.0, 0.0, 29.389]], "elements": ["N", "N", "N", "N", "N", "N", "Si", "Si", "Si", "Si", "Si", "Si", "O", "O", "O", "O", "O", "O", "Si", "Si", "Si", "Si", "Si", "Si", "N", "N", "N", "N", "N", "N", "N", "N", "N", "N", "N", "N", "Si", "Si", "Si", "Si", "Si", "Si", "O", "O", "O", "O", "O", "O", "Si", "Si", "Si", "Si", "Si", "Si", "N", "N", "N", "N", "N", "N", "N", "N", "N", "N", "N", "N", "Si", "Si", "Si", "Si", "Si", "Si", "O", "O", "O", "O", "O", "O", "Si", "Si", "Si", "Si", "Si", "Si", "N", "N", "N", "N", "N", "N", "Sb", "Sb", "Sb", "Sb", "Sb", "Sb", "Sb", "Sb", "Sb", "Sb", "Sb", "Sb", "Sb", "Sb", "Sb", "Sb", "Sb", "Sb", "Sb", "Sb", "Sb", "Sb", "Sb", "Sb", "Sb", "Sb", "Sb", "Sb", "Sb", "Sb", "Sb", "Sb", "Sb", "Sb", "Sb", "Sb", "Sb", "Sb", "Sb", "Sb", "Sb", "Sb", "Sb", "Sb", "Sb", "Sb", "Sb", "Sb"], "positions_angstrom": [[-6.323, -5.568, 5.5], [-6.323, -0.723, 5.5], [-6.323, -10.413, 5.5], [-2.544, -5.568, 5.5], [-2.544, -0.723, 5.5], [-2.544, -10.413, 5.5], [-5.902, -7.06, 5.893], [-5.902, -2.215, 5.893], [-5.902, -11.905, 5.893], [-2.966, -7.06, 5.892], [-2.966, -2.215, 5.892], [-2.966, -11.905, 5.892], [-4.434, -7.669, 5.568], [-4.434, -2.824, 5.568], [-4.434, -12.514, 5.568], [-0.0, -4.967, 6.425], [-0.0, -0.122, 6.425], [-0.0, -9.812, 6.425], [-7.265, -9.708, 6.689], [-7.265, -4.863, 6.689], [-7.265, -0.018, 6.689], [-1.602, -9.708, 6.689], [-1.602, -4.863, 6.689], [-1.602, -0.018, 6.689], [-6.849, -8.028, 6.904], [-6.849, -3.183, 6.904], [-6.849, -12.873, 6.904], [-2.018, -8.028, 6.904], [-2.018, -3.183, 6.904], [-2.018, -12.872, 6.904], [-1.917, -5.59, 8.267], [-1.917, -0.745, 8.267], [-1.917, -10.435, 8.267], [-6.95, -5.59, 8.267], [-6.95, -0.745, 8.267], [-6.95, -10.435, 8.267], [-1.562, -7.266, 8.415], [-1.562, -2.42, 8.415], [-1.562, -12.11, 8.415], [-7.304, -7.265, 8.415], [-7.304, -2.42, 8.415], [-7.304, -12.11, 8.415], [0.0, -7.532, 8.77], [0.0, -2.687, 8.77], [0.0, -12.377, 8.77], [-4.39, -5.081, 9.03], [-4.442, -0.254, 9.2], [-4.444, -10.005, 9.259], [-2.862, -9.698, 9.52], [-2.847, -4.846, 9.492], [-2.857, -14.525, 9.506], [-6.024, -9.705, 9.533], [-5.933, -4.844, 9.41], [-6.023, -14.521, 9.518], [-2.556, -8.001, 9.612], [-2.495, -3.178, 9.638], [-2.504, -12.851, 9.66], [-6.319, -8.012, 9.602], [-6.349, -3.186, 9.627], [-6.38, -12.849, 9.664], [-6.275, -5.578, 10.936], [-6.422, -0.774, 11.023], [-6.49, -10.438, 11.069], [-2.58, -5.559, 11.046], [-2.463, -0.782, 11.0], [-2.428, -10.444, 11.053], [-6.033, -7.277, 11.163], [-6.008, -2.43, 11.179], [-6.073, -12.132, 11.247], [-2.871, -7.262, 11.177], [-2.838, -2.449, 11.166], [-2.843, -12.133, 11.237], [-4.454, -7.52, 11.51], [-4.426, -2.627, 11.48], [-4.457, -12.236, 11.466], [-0.019, -5.065, 11.514], [-0.031, -0.341, 12.188], [-0.042, -10.058, 12.331], [-7.383, -9.484, 12.186], [-7.388, -4.585, 11.692], [-7.314, -14.49, 12.252], [-1.561, -9.495, 12.178], [-1.514, -4.78, 12.165], [-1.624, -14.504, 12.258], [-7.111, -7.869, 12.278], [-6.952, -3.182, 12.36], [-6.915, -12.911, 12.478], [-1.821, -7.886, 12.306], [-1.943, -3.172, 12.422], [-2.009, -12.916, 12.476], [-2.527, -9.379, 14.732], [-6.897, -9.329, 14.827], [-4.749, -12.642, 14.688], [-2.285, -16.3, 14.277], [-9.199, -12.56, 14.668], [-6.896, -16.057, 14.561], [-4.776, -19.963, 14.47], [-9.482, -20.058, 14.612], [-2.537, -11.691, 16.372], [-6.918, -11.695, 16.384], [-4.61, -15.129, 16.056], [-2.667, -18.782, 16.105], [-9.124, -15.072, 16.126], [-7.014, -18.723, 15.889], [-4.721, -7.872, 16.037], [-9.222, -8.051, 16.063], [-2.546, -6.803, 18.597], [-6.979, -6.803, 18.597], [-4.763, -10.437, 18.597], [-2.546, -14.071, 18.597], [-9.196, -10.437, 18.597], [-6.979, -14.071, 18.597], [-4.763, -17.704, 18.597], [-9.196, -17.704, 18.597], [-2.546, -9.226, 20.108], [-6.979, -9.226, 20.108], [-4.763, -12.86, 20.108], [-2.546, -16.493, 20.108], [-9.196, -12.86, 20.108], [-6.979, -16.493, 20.108], [-4.763, -20.127, 20.108], [-9.196, -20.127, 20.108], [-2.546, -11.648, 22.379], [-6.979, -11.648, 22.379], [-4.763, -15.282, 22.379], [-2.546, -18.916, 22.379], [-9.196, -15.282, 22.379], [-6.979, -18.916, 22.379], [-4.763, -8.015, 22.379], [-9.196, -8.015, 22.379], [-2.546, -6.803, 23.889], [-6.979, -6.803, 23.889], [-4.763, -10.437, 23.889], [-2.546, -14.071, 23.889], [-9.196, -10.437, 23.889], [-6.979, -14.071, 23.889], [-4.763, -17.704, 23.889], [-9.196, -17.704, 23.889]]}, "structure_relaxed_by_DFT": {"cell_angstrom": [[-8.867, 0.0, 0.0], [0.0, -14.535, 0.0], [0.0, 0.0, 29.389]], "elements": ["N", "N", "N", "N", "N", "N", "Si", "Si", "Si", "Si", "Si", "Si", "O", "O", "O", "O", "O", "O", "Si", "Si", "Si", "Si", "Si", "Si", "N", "N", "N", "N", "N", "N", "N", "N", "N", "N", "N", "N", "Si", "Si", "Si", "Si", "Si", "Si", "O", "O", "O", "O", "O", "O", "Si", "Si", "Si", "Si", "Si", "Si", "N", "N", "N", "N", "N", "N", "N", "N", "N", "N", "N", "N", "Si", "Si", "Si", "Si", "Si", "Si", "O", "O", "O", "O", "O", "O", "Si", "Si", "Si", "Si", "Si", "Si", "N", "N", "N", "N", "N", "N", "Sb", "Sb", "Sb", "Sb", "Sb", "Sb", "Sb", "Sb", "Sb", "Sb", "Sb", "Sb", "Sb", "Sb", "Sb", "Sb", "Sb", "Sb", "Sb", "Sb", "Sb", "Sb", "Sb", "Sb", "Sb", "Sb", "Sb", "Sb", "Sb", "Sb", "Sb", "Sb", "Sb", "Sb", "Sb", "Sb", "Sb", "Sb", "Sb", "Sb", "Sb", "Sb", "Sb", "Sb", "Sb", "Sb", "Sb", "Sb"], "positions_angstrom": [[-6.323, -5.568, 5.5], [-6.323, -0.723, 5.5], [-6.323, -10.413, 5.5], [-2.544, -5.568, 5.5], [-2.544, -0.723, 5.5], [-2.544, -10.413, 5.5], [-5.902, -7.06, 5.893], [-5.902, -2.215, 5.893], [-5.902, -11.905, 5.893], [-2.966, -7.06, 5.892], [-2.966, -2.215, 5.892], [-2.966, -11.905, 5.892], [-4.434, -7.669, 5.568], [-4.434, -2.824, 5.568], [-4.434, -12.514, 5.568], [-0.0, -4.967, 6.425], [-0.0, -0.122, 6.425], [-0.0, -9.812, 6.425], [-7.265, -9.708, 6.689], [-7.265, -4.863, 6.689], [-7.265, -0.018, 6.689], [-1.602, -9.708, 6.689], [-1.602, -4.863, 6.689], [-1.602, -0.018, 6.689], [-6.849, -8.028, 6.904], [-6.849, -3.183, 6.904], [-6.849, -12.873, 6.904], [-2.018, -8.028, 6.904], [-2.018, -3.183, 6.904], [-2.018, -12.872, 6.904], [-1.917, -5.59, 8.267], [-1.917, -0.745, 8.267], [-1.917, -10.435, 8.267], [-6.95, -5.59, 8.267], [-6.95, -0.745, 8.267], [-6.95, -10.435, 8.267], [-1.562, -7.266, 8.415], [-1.562, -2.42, 8.415], [-1.562, -12.11, 8.415], [-7.304, -7.265, 8.415], [-7.304, -2.42, 8.415], [-7.304, -12.11, 8.415], [0.0, -7.532, 8.77], [0.0, -2.687, 8.77], [0.0, -12.377, 8.77], [-4.391, -5.081, 9.01], [-4.445, -0.259, 9.192], [-4.444, -10.018, 9.266], [-2.863, -9.698, 9.521], [-2.853, -4.845, 9.482], [-2.862, -14.521, 9.496], [-6.025, -9.704, 9.534], [-5.93, -4.844, 9.404], [-6.023, -14.516, 9.512], [-2.561, -8.001, 9.61], [-2.498, -3.178, 9.636], [-2.508, -12.847, 9.662], [-6.314, -8.009, 9.6], [-6.356, -3.188, 9.635], [-6.382, -12.845, 9.67], [-6.268, -5.567, 10.934], [-6.426, -0.77, 11.015], [-6.501, -10.427, 11.076], [-2.589, -5.555, 11.037], [-2.459, -0.782, 10.985], [-2.419, -10.437, 11.057], [-6.033, -7.27, 11.159], [-6.0, -2.421, 11.176], [-6.078, -12.121, 11.253], [-2.879, -7.259, 11.173], [-2.84, -2.446, 11.157], [-2.848, -12.125, 11.24], [-4.457, -7.525, 11.516], [-4.423, -2.62, 11.487], [-4.461, -12.222, 11.474], [-0.02, -5.016, 11.482], [-0.036, -0.354, 12.203], [-0.044, -10.042, 12.373], [-7.386, -9.463, 12.201], [-7.381, -4.566, 11.681], [-7.318, -14.489, 12.243], [-1.56, -9.477, 12.187], [-1.516, -4.776, 12.143], [-1.624, -14.496, 12.229], [-7.116, -7.847, 12.276], [-6.931, -3.173, 12.376], [-6.918, -12.914, 12.486], [-1.827, -7.868, 12.311], [-1.956, -3.17, 12.43], [-2.023, -12.922, 12.484], [-2.535, -9.418, 14.743], [-6.888, -9.362, 14.839], [-4.718, -12.634, 14.696], [-2.256, -16.315, 14.245], [-9.154, -12.546, 14.687], [-6.897, -16.129, 14.478], [-4.761, -19.961, 14.394], [-9.497, -20.129, 14.561], [-2.523, -11.72, 16.399], [-6.889, -11.719, 16.417], [-4.552, -15.192, 15.933], [-2.649, -18.718, 15.992], [-9.089, -15.087, 16.09], [-7.016, -18.765, 15.816], [-4.708, -7.865, 15.998], [-9.224, -8.097, 16.063], [-2.544, -6.819, 18.543], [-6.977, -6.819, 18.543], [-4.76, -10.452, 18.543], [-2.544, -14.086, 18.543], [-9.194, -10.452, 18.543], [-6.977, -14.086, 18.543], [-4.76, -17.72, 18.543], [-9.194, -17.72, 18.543], [-2.544, -9.241, 20.053], [-6.977, -9.241, 20.053], [-4.76, -12.875, 20.053], [-2.544, -16.508, 20.053], [-9.194, -12.875, 20.053], [-6.977, -16.508, 20.053], [-4.76, -20.142, 20.053], [-9.194, -20.142, 20.053], [-2.544, -11.664, 22.324], [-6.977, -11.664, 22.324], [-4.76, -15.297, 22.324], [-2.544, -18.931, 22.324], [-9.194, -15.297, 22.324], [-6.977, -18.931, 22.324], [-4.76, -8.03, 22.324], [-9.194, -8.03, 22.324], [-2.544, -6.819, 23.834], [-6.977, -6.819, 23.834], [-4.76, -10.452, 23.834], [-2.544, -14.086, 23.834], [-9.194, -10.452, 23.834], [-6.977, -14.086, 23.834], [-4.76, -17.72, 23.834], [-9.194, -17.72, 23.834]]}, "run_times": ["search of a film's placings with PET-MAD (138 atoms): 130 s on 16 vCPUs (AMD EPYC).", "r²SCAN+rVV10 relaxation of a slab, 5 runs (48 to 138 atoms): 36 to 541 s each on 16 vCPUs (AMD EPYC, Intel Xeon).", "r²SCAN+rVV10 levels of a slab (138 atoms): 196 s on 16 vCPUs (Intel Xeon)."]}